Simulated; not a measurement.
{"formula": "C8H4Cl12CuN6", "space_group": "P-1", "property": "refractive index and optical absorption", "method": {"name": "r²SCAN+rVV10 by independent particles, moved to HSE06's gap, without excitons, local fields, phonons or spin–orbit coupling", "program": "dft", "known_error": "We have no test on magnets, and in our tests on 54 other crystals with direct gaps over 1.2 eV, it missed the refractive index measured below the gap by 3% on average."}, "notes": ["In a magnet one shift for all transitions is crude, and those within an ion's own shell, which colour many such crystals, are missing. Local fields, which are strong in a molecule or a molecular ion, would lower the index most along its bonds, and can halve the birefringence.", "The onsets share the error of HSE06's gap. In our tests on 44 magnetic insulators of 3d metals, HSE06 missed the measured gap, mostly an edge of absorption, by 0.7 eV on average, and was usually too wide.", "Coordinates of k are in the reciprocal axes of the conventional cell.", "The remaining notes are on the crystal's structure and ground state.", "Without a U, the gap in r²SCAN+rVV10 of a compound with moments on an open d shell can be several times too narrow.", "r²SCAN+rVV10 can choose the wrong magnetic order, or give one to a crystal that really has none."], "caution": "Some of these results are doubtful; see the notes after them.", "values": {"refractive_index_at_long_wavelengths": 1.74, "electronic_permittivity": 3.03, "refractive_index_at_589_nm": 1.77, "refractive_index_at_589_nm_by_polarisation": {"at 45° from b": 1.69, "another way at 45° from b": 1.79, "at 37° from c": 1.83}, "birefringence_at_long_wavelengths": 0.121, "birefringence_at_589_nm": 0.134, "abbe_number": 36, "onset_of_direct_absorption_at_1_per_μm_eV": 4.06, "onset_above_band_gap_eV": 0.22, "onset_of_direct_absorption_at_10_per_μm_eV": 4.85, "direct_absorption_at_589_nm_per_μm": 0, "efficiency_of_an_ideal_solar_cell_0.5_μm_thick_by_direct_absorption_percent": 0.0}, "structure": {"cell": {"a": 5.884, "b": 8.946, "c": 10.676, "alpha": 98.54, "beta": 99.18, "gamma": 103.54}, "sites": [["Cu", "1a", 0, 0, 0], ["C", "2i", 0.1482, 0.7469, 0.6576], ["C", "2i", 0.17, 0.8743, 0.7777], ["C", "2i", 0.3979, 0.1205, 0.8825], ["C", "2i", 0.4095, 0.7383, 0.1369], ["N", "2i", 0.0217, 0.8505, 0.8551], ["N", "2i", 0.3038, 0.1322, 0.9846], ["N", "2i", 0.3425, 0.0021, 0.7828], ["H", "2i", 0.0935, 0.2582, 0.1689], ["H", "2i", 0.3833, 0.2331, 0.0501], ["Cl", "2i", 0.028, 0.8154, 0.5206], ["Cl", "2i", 0.0456, 0.4365, 0.3362], ["Cl", "2i", 0.1776, 0.7992, 0.1997], ["Cl", "2i", 0.2821, 0.5985, -0.0088], ["Cl", "2i", 0.4337, 0.7187, 0.6451], ["Cl", "2i", 0.441, 0.352, 0.7486]], "relaxed_in": "r²SCAN+rVV10", "starting_structure": "a measured one from the Crystallography Open Database"}, "ground_state": {"method": "r²SCAN+rVV10", "program": "dft", "energy_above_hull_meV_per_atom": 197, "magnetic_order": "ferromagnetic", "kind_of_order_is_decided_in_this_method": false}, "notes_on_the_results": {"notes": ["Every transition is moved up by 1.52 eV, which makes the least direct gap 3.95 eV, as in HSE06. The band gap in HSE06 is 3.84 eV, and without a phonon or the flip of a spin nothing is absorbed between the two.", "The transition across r²SCAN+rVV10's least direct gap, at a point near k = (0.19, −0.15, 0.24), is forbidden or nearly so: its Kane energy 2|p|²/m is under 0.01 eV. The first transition at that point whose mean Kane energy is 1 eV or more lies 1.56 eV higher.", "Some polarisation reaches 1 per μm at 4.01 eV, but from 4.20 to 4.55 eV none does, and only at 5.53 eV do they all. The first polarisation lies at 20° from c and the last at 48° from b, 79° apart. In between, the strongest absorption falls back to 0.00 per μm, at 4.33 eV.", "Up to 11 eV, the mean ε₂, smoothed by 0.1 eV, has 6 peaks, of which the lowest in energy and the most prominent are 0.73 at 4.9 eV, 1.5 at 5.6 eV, 2.4 at 7.9 eV and 2.5 at 9.9 eV.", "A weaker band lies below the main absorption, and the onset at 1 per μm may be either's.", "The remaining notes are on the crystal's structure and ground state.", "The magnetic order is undecided, since the lowest states are too close to rank with confidence."]}, "run_times": {"this_property": ["HSE06 single point with band energies (31 atoms, 16 k-points, bands at 5 k-points, spin-polarised): 48 s on 32 vCPUs (Intel Xeon).", "r²SCAN+rVV10 single point with independent-particle optics (31 atoms, 84 k-points, 191 bands, k·p interpolation between the k-points, spin-polarised): 1.8 min on 16 vCPUs (AMD EPYC).", "r²SCAN+rVV10 single point with independent-particle optics (31 atoms, 84 k-points, 1 k-point for the optics, 47 empty bands, spin-polarised): 2.3 min on 16 vCPUs (AMD EPYC).", "Together these used 92 vCPU-minutes."]}}